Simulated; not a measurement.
{"formula": "CePuAs2", "space_group": "P4/mmm", "property": "optical response and colour of a metal", "method": {"name": "r²SCAN+rVV10", "program": "dft", "known_error": "In our tests on 21 metals, its reflectance near 633 nm missed the measured one by 4 percentage points in the median, but by 19 to 28 in copper, TiN and AuAl₂, and in an earlier test by 38 in VN."}, "notes": ["The spectrum is that of independent particles, without local fields or spin–orbit coupling. The free electrons' damping isn't calculated, but taken as 0.1 eV. The transitions between bands are smeared by 0.1 eV, and their lifetimes, which would smooth peaks and dips, are left out.", "A reflectance is a flat surface's at normal incidence, and the colour is that of its mirror reflection in daylight. They and ε are means over polarisations. The film is free-standing and has that mean ε, and the sunlight is AM1.5G. The sphere is far smaller than the wavelength, and a value for a range is a mean over photon energy. The dip is the lowest clear local minimum from 390 to 750 nm, and its place is only rough.", "The lowest plasmon is taken as the first energy at which ε₁ rises through zero with an ε₂ under 2, or under 5 if that zero is sharp. The strongest peak of energy loss can lie far higher. Over 8 eV ε₁ often grazes zero, so the plasmon can be many eV wide, and another zero could have counted. Its energy hasn't been tested against measurement.", "The remaining notes are on the crystal's structure and ground state.", "r²SCAN leaves the 4f electron of trivalent Ce at the Fermi level, which can make an insulator a metal. A partly filled 4f shell has several states in r²SCAN, and a calculation can end in one that is up to 0.1 eV per atom above the lowest.", "A partly filled 5f shell has several states in r²SCAN, and a calculation can end in one that is up to 0.1 eV per atom above the lowest, with another gap and another ranking of the magnetic orders. In our tests, r²SCAN's volumes for metals with moments on plutonium ran from 6% too small to 10% too large.", "The ground state's moments on plutonium are the spins alone, without the orbital moments that spin–orbit coupling brings. The real moments on plutonium, and their order, may be quite different, and in many such metals they vanish.", "DFT can miss strong correlation in the 5f bands of plutonium, so the real states at the Fermi level may be quite different.", "r²SCAN+rVV10 can give a metal moments that are too large, or that the real one lacks, and can choose the wrong order."], "caution": "The crystal's structure or ground state is in some doubt; see the notes after the results.", "values": {"unscreened_plasma_energy_of_free_electrons_eV": 1.4, "polarisation_of_plasmon_and_onset": "along c", "lowest_plasmon_eV": 11.47, "interband_onset_eV": null, "reflectance_percent": {"450 nm": 34, "550 nm": 36, "633 nm": 37, "650 nm": 37}, "permittivity_at_633_nm": {"ε1": 8.3, "ε2": 10}, "dip_in_reflectance": {"wavelength_nm": 410, "reflectance_percent": 33}, "interband_ε2": {"0.5 eV": 11, "0.75 eV": 11, "1 eV": 11, "1.25 eV": 9.3, "1.5 eV": 10, "2 eV": 10, "3 eV": 8.2, "5 eV": 8.6}, "colour_CIELAB": {"L*": 67, "a*": 0, "b*": 3, "C*": 3}, "sunlight_absorbed_by_an_opaque_piece_percent": 63, "daylight_through_a_10_nm_film_percent": 40, "width_of_hyperbolic_range_eV": null, "absorption_of_a_small_sphere_in_water_um2_per_um3": {"400 to 700 nm": 13, "700 to 1350 nm": 4.9}, "mean_interband_ε2_from_800_to_2500_nm": 10}, "structure": {"cell": {"a": 4.239, "c": 5.983}, "sites": [["Ce", "1a", 0, 0, 0], ["Pu", "1d", 0.5, 0.5, 0.5], ["As", "1b", 0, 0, 0.5], ["As", "1c", 0.5, 0.5, 0]], "relaxed_in": "r²SCAN+rVV10", "starting_structure": "a calculated one, made by putting other elements into a structure from the Materials Project or the Crystallography Open Database and relaxing it with the learned potential PET-OMat"}, "ground_state": {"method": "r²SCAN+rVV10", "program": "dft", "energy_above_hull_meV_per_atom": 12, "magnetic_order": "antiferromagnetic"}, "notes_on_the_results": {"notes": ["The free electrons' plasma energy is 1.40 eV (1.3 across c and 1.6 along c). The plasmon is given for light polarised along c, where the crystal conducts best. That polarisation's ε₁ first rises through zero at 0.46 eV, but with an ε₂ of 15 that is too damped to count as a plasmon. The lowest zero that is sharp, or has little loss, is the plasmon at 11.47 eV.", "Up to 8 eV, the mean ε₂ of the transitions between bands has a local peak of 10 at 3.8 eV. For light polarised along c, the ε₂ of the transitions between bands is already over 1 at 0.3 eV, the lowest energy that is looked at, so no onset is given. A clear window, in which it stays under 1 just above the plasmon, is looked for only where the plasmon lies under 5 eV.", "At 633 nm, depending on the polarisation, it reflects 38% across c and 34% along c, a contrast of 5 points by the unrounded values.", "The absorption of a small sphere of it in water has no strong, clear peak between 0.5 and 5 eV, but rises to 41 μm² per μm³ by 5 eV. The sphere's plasmon needs ε₁ near −3.5 and a small ε₂.", "From 6.38 eV to 6.58 eV, ε₁ is negative for one polarisation and positive for another, and that is the widest of several such stretches. But to count as hyperbolic it has to be larger in size than ε₂ in both, and no such range is 0.05 eV wide. Within that stretch it comes nearest at 6.42 eV, where ε is 0.30 + 8.6i across c and −0.41 + 9.2i along c.", "These are the figures of the magnetic order that is given, and can change much with that order. The plasma energy and colour can be far off if the moments are false. Correlation, which makes the electrons of a narrow f band heavier, is left out, so the real plasma energies are probably lower. r²SCAN+rVV10 misplaces the f levels of Ce and Pu, so the transitions from or to them are unreliable.", "The order of its spins splits polarisations that the structure makes alike, so its contrast between polarisations and any hyperbolic range may owe something to that order, and aren't given as values.", "The remaining notes are on the crystal's structure and ground state.", "Another structure of this formula, one from Alexandria in space group R-3m, lies 7 meV per atom below the crystal."]}, "run_times": {"this_property": ["r²SCAN+rVV10 single point with independent-particle optics, with its SCF unconverged (8 atoms, 420 k-points, 108 empty bands, spin-polarised): 3.2 min on 16 vCPUs (Intel Xeon).", "r²SCAN+rVV10 single point with independent-particle optics (8 atoms, 420 k-points, 108 empty bands, k·p interpolation between the k-points, spin-polarised): 2.5 h on 16 vCPUs (Intel Xeon).", "Together these used 41 vCPU-hours."]}}